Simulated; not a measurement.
{"formula": "Ge3Si13", "space_group": "P1", "property": "point defect", "of": {"defect": "B on Ge's site", "site": ["Ge", "1a", 0, 0, 0]}, "method": {"name": "HSE06 supercell at one k-point, with the atoms held where r²SCAN left them after a search in PBEsol, and corrected for its size", "program": "VASP 6.6.1, with our DFT code for the band gap and the permittivities, and pydefect 0.10.1 for the correction"}, "notes": ["Only the nearest neighbours are listed, so longer bonds may be left out.", "A shallow level's depth isn't the hybrid's own, since the model takes its mass and permittivity from the study in r²SCAN."], "caution": "Some of these results are doubtful; see the notes after them.", "structure": {"cell": {"a": 6.714, "b": 10.254, "c": 10.255, "alpha": 81.78, "beta": 70.9, "gamma": 83.74}, "sites": [["Ge", "1a", 0, 0, 0], ["Ge", "1a", 0.0008, 0.3736, 0.8759], ["Ge", "1a", 0.3724, 0.6059, 0.046], ["Ge", "1a", 0.5001, 0.8155, 0.062], ["Ge", "1a", 0.8728, 0.6735, 0.3581], ["Ge", "1a", 0.8739, 0.5506, 0.7305], ["Si", "1a", 0.0004, 0.2499, 0.2506], ["Si", "1a", -0.0003, 0.8787, 0.3754], ["Si", "1a", 0.0002, 0.755, 0.7478], ["Si", "1a", 0.0025, 0.498, 0.4966], ["Si", "1a", 0.3723, 0.8614, 0.2995], ["Si", "1a", 0.3725, 0.7369, 0.6708], ["Si", "1a", 0.3736, 0.1109, 0.5464], ["Si", "1a", 0.3746, 0.2329, 0.1717], ["Si", "1a", 0.3747, 0.4839, 0.4215], ["Si", "1a", 0.378, 0.9884, 0.9176], ["Si", "1a", 0.3794, 0.3597, 0.7941], ["Si", "1a", 0.4931, 0.6882, 0.4384], ["Si", "1a", 0.4962, 0.5636, 0.8082], ["Si", "1a", 0.499, 0.0631, 0.3134], ["Si", "1a", 0.5004, 0.1896, 0.9363], ["Si", "1a", 0.5008, 0.3127, 0.5613], ["Si", "1a", 0.5001, 0.4338, 0.1894], ["Si", "1a", 0.5002, 0.9393, 0.6854], ["Si", "1a", 0.8718, 0.1713, 0.857], ["Si", "1a", 0.8725, 0.0487, 0.2369], ["Si", "1a", 0.8722, 0.4203, 0.1126], ["Si", "1a", 0.8748, 0.2968, 0.4835], ["Si", "1a", 0.8739, 0.9249, 0.6084], ["Si", "1a", 0.8776, 0.7947, 0.982], ["Si", "1a", 0.9948, 0.6234, 0.1228], ["Si", "1a", 0.9994, 0.1264, 0.6239]], "relaxed_in": "r²SCAN", "starting_structure": "a calculated one from the Open Quantum Materials Database"}, "values": {"host_band_gap_eV": 1.1, "stable_charges": [0, -1], "transition_levels": [{"charges": "0/-1", "above_valence_band_eV": 0.03, "below_conduction_band_eV": 1.07, "kind": "shallow acceptor"}]}, "ground_state": {"method": "r²SCAN", "program": "our DFT code", "energy_above_hull_meV_per_atom": 5, "magnetic_order": "none"}, "notes_on_the_results": {"notes": ["Charges from +1 to −1 were calculated, in a supercell of 64 atoms whose images lie 10.3 Å apart. There, at one mean-value k-point, away from Γ, VASP relaxed ten defect structures with PBEsol, and then, with r²SCAN, the best at each charge that the defect held. A relaxation stops, often at its first step in the second functional, once it is predicted to gain under 4 meV more in the first or 8 meV in the second, and that gain is counted. One that runs out of steps may have up to 50 meV left. The size correction (after Kumagai and Oba) uses a static permittivity of 12.2. Of three sites it is on the one that is lowest at a charge of −1, by 0.06 and 0.10 eV in PBEsol. Its other charges were started only there, and on another site its levels may differ. Of the six sites that Ge has, only three were calculated.", "VASP then ran HSE06 on two of the defect's structures and on the perfect cell, with the atoms held. Those are the states that were stable in r²SCAN or might become so, and the hybrid hasn't tested any other charge. The valence-band top is the perfect cell's highest level, moved by r²SCAN's step from its k-point to the true top, and the gap of 1.1 eV is HSE06's by our DFT code.", "As the Fermi level rises through the gap, the defect's charge goes from 0 to −1. (0/−1) is shallow: no deeper state of its hole was found, and a hydrogen-like model with a calculated band mass of 0.33 free-electron masses binds it by roughly 0.03 eV. No positive state was found to be stable in the gap.", "Counting from the valence-band top, the study from r²SCAN's energies, in the same gap, has (0/−1) shallow, about 0.03 eV from the valence-band top by a hydrogen-like model.", "At a charge of −1, it has 4 Si at 2.08 Å, where Ge had 4 Si at 2.40 Å.", "In HSE06 some of the charge is in a band at a charge of 0, so that state is left out.", "These further numbers aren't settled. A state at a charge of 0 isn't counted, since some of the charge is in a band. If it is counted, then by HSE06's own states, at 0 and −1, (0/−1) lies 0.04 eV above the valence-band top. The energy of so spread a hole depends on the cell. At its one k-point, the perfect crystal's highest filled level lies 0.28 eV below the valence-band top, and the hole gains up to 0.10 eV by exchange with itself.", "The remaining notes are on the crystal's structure and ground state.", "At its size, the gap in r²SCAN is typically 20 to 40% too narrow, by our tests, and can be under half the real one."], "on_the_method": {"known_error": "Only two deep acceptors' levels were checked, which were 0.06 and 0.13 eV deeper than measured."}}, "run_times": {"this_property": ["Our DFT code, r²SCAN single point (32 atoms, 18 k-points): 2.0 min on 4 vCPUs (AMD EPYC 7R43).", "Our DFT code, HSE06 single point with band energies (32 atoms, 18 k-points, bands at 7 k-points): 9.7 min on 32 vCPUs (AMD EPYC).", "Our DFT code, r²SCAN single point with band energies (32 atoms, 40 k-points, bands at 4 k-points): 44 s on 4 vCPUs (AMD EPYC 9R45).", "Our DFT code, r²SCAN DFPT Γ-point phonons, permittivity and Born charges with their ground state (32 atoms, 40 k-points, 105-point k-mesh for the density and further k-points of its own for the field's response): 8.2 min on 16 vCPUs (AMD EPYC).", "pydefect, finite-size charge corrections, 10 runs: 2 to 4 s each on 4 vCPUs, summing to 25 s.", "Its runs, timed or not, include those on the perfect crystal, and the semilocal search for the defect's structures."]}}